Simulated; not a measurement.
{"formula": "MoIr3", "space_group": "P6_3/mmc", "property": "a calculation that gave no result", "of": {"calculation": "a search for hops corrected by DFT", "settings": {"ion": "Ir", "by": "interstitial", "directions": 1}}, "method": {"name": "a search for hops corrected by DFT, for the crystal as relaxed in r²SCAN", "program": "UPET 0.3.1, and the DFT code"}, "structure": {"cell": {"a": 5.502, "c": 4.387}, "sites": [["Mo", "2c", "1/3", "2/3", 0.25], ["Ir", "6h", 0.8336, 0.6672, 0.25]], "relaxed_in": "r²SCAN", "starting_structure": "a measured one from the Crystallography Open Database"}, "ground_state": {"method": "r²SCAN", "program": "dft", "energy_above_hull_meV_per_atom": 0, "magnetic_order": "none"}, "notes_on_the_results": {"notes": ["No barrier is given for interstitial Ir, since DFT didn't settle the saddle in 10 steps from the learned potential's structure. The search ran in the learned potential PET-MAD, in a supercell of 48 atoms that repeats every 8.8 Å, with the crystal's lattice held. The interstitial is neutral, since the crystal is a metal. As the potential relaxes it in this supercell, without DFT, the interstitial can rest in several forms. The lowest turned up only along one of the paths, and is a pair of Ir atoms 2.23 Å apart that share one Ir site. Form A, which is 0.08 eV higher, is a pair of Ir atoms 2.22 Å apart that share one Ir site. Form B, which is 0.25 eV higher, is at (0.33, 0.67, 0.01), with 1 Mo at 2.23 Å and 3 Ir at 2.35 Å (1 atom of Mo has moved 1.2 Å). In r²SCAN, form A is the lowest, and the form that turned up along a path is 0.09 eV higher. Energies are counted from the interstitial's lowest form, and the potential's values, in the same supercell, are in brackets. Those values, all of the potential's other figures below and the lengths of the hops come from structures that the potential relaxed and DFT didn't. The potential's figures are counted from its own lowest form, which it puts 0.08 eV below the one that is lowest in r²SCAN. The interstitial's hops calculated in r²SCAN are one from form A to form A, in which 3 atoms move together, by 1.21, 1.21 and 0.91 Å, with its saddle at 0.23 eV (0.25); one from form A to form A, in which 3 atoms move together, by 1.26, 1.21 and 1.21 Å, at 0.25 eV (0.41); one from form A to form A, in which 3 atoms move, but not in step, by 1.49, 1.03 and 1.03 Å, at 0.25 eV (0.41); one from form A to form A, in which 3 atoms move together, by 1.03, 1.03 and 0.94 Å, at 0.78 eV (0.21). DFT's steps broke off before they had settled the saddle at 0.78 eV, so that energy is only the last step's, and is no result. The potential's own energies, on structures that it relaxed and DFT didn't, give 0.41 eV in this supercell. Taken as they stand, DFT's give a path along c at 0.25 eV. That figure comes from a run that broke down, so it is no result. In the supercell the potential has 0.51 eV for the saddle that limits its own easiest path, and on the same structures, with no atom moved, a second potential, PET-OMat, has 0.09 eV."]}, "run_times": {"this_calculation": ["The learned potential PET-MAD, relaxations and nudged elastic bands for an interstitial's hops, then single points of the smaller cell in PET-OMat (49 atoms, at least 23 paths, minima and saddles relaxed again with 289 atoms): 3.2 h on 16 vCPUs (AMD EPYC).", "The learned potential PET-MAD, finite-difference Hessian to precondition DFT's steps, 6 runs (49 atoms): 26 to 51 s each on 4 vCPUs, summing to 4.2 min.", "r²SCAN single point, 36 runs (49 atoms, 5×5×5 k-mesh): 1.7 to 4.1 min each on 16 vCPUs (AMD EPYC), summing to 1.9 h.", "Together these used 80 vCPU-hours."]}}